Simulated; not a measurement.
{"formula": "CeNi2B2C", "space_group": "I4/mmm", "property": "relaxed structure and formation energy", "method": {"name": "r²SCAN", "program": "dft", "known_error": "On alloys and other crystals with few anions or none in our tests, it missed measured formation enthalpies by 0.05 eV per atom and volumes by 1.5% on average."}, "notes": ["A learned potential took the relaxation's first steps, and DFT finished it. No distortion of lower symmetry was looked for, except any that an order of spins or orbitals brings, so the crystal may be unstable against one.", "The hull is built from a list of measured and predicted phases of these elements, in the same method. Most of those were relaxed by a learned potential and then loosely by DFT, which in a few left the potential's cell as it was.", "In our tests the cohesive energies of 22 transition metals missed by 0.4 eV per atom on average, and a compound carries its elements' errors in proportion.", "The states at the Fermi level are averaged over about 0.1 eV.", "Our list of phases has no other structure of this formula, so none was compared.", "r²SCAN leaves the 4f electron of trivalent Ce at the Fermi level, which can make an insulator a metal. A partly filled 4f shell has several states in r²SCAN, and a calculation can end in one that is up to 0.1 eV per atom above the lowest.", "r²SCAN can give a metal moments that are too large, or that the real one lacks, and can choose the wrong order.", "The moment on Ce is the spin alone, without the orbital moment, which opposes the spin and is usually larger."], "values": {"formation_energy_eV_per_atom": -0.512, "energy_above_hull_meV_per_atom": 0, "cohesive_energy_eV_per_atom": 6.06, "band_gap_eV": 0.0, "states_at_fermi_level_per_eV_per_atom": 0.68, "unenhanced_sommerfeld_coefficient_mJ_per_K2_per_mol_of_atoms": 1.6, "density_g_per_cm3": 7.25, "volume_Å3_per_atom": 11.11, "magnetic_order": "ferromagnetic", "kind_of_order_is_decided_in_this_method": true, "net_moment_μB_per_formula_unit": 0.53, "dimensions_of_bonding": 3, "is_polar": false, "nearest_neighbours_Å": {"B–C": 1.5, "Ni–B": 2.09, "Ce–C": 2.57}, "neighbours": {"Ce": "4 C at 2.57 Å, 10 B (8 at 2.97 and 2 at 3.55 Å), 8 Ni at 3.11 Å and 4 Ce at 3.63 Å", "Ni": "4 B at 2.09 Å, 4 Ni at 2.57 Å and 4 Ce at 3.11 Å [NiB₄ tetrahedron, angles 104 to 121°]", "B": "1 C at 1.50 Å and 4 Ni at 2.09 Å", "C": "2 B at 1.50 Å (180° apart) and 4 Ce at 2.57 Å"}, "lowest_mixture_of_other_formulas": [{"formula": "Ce3Ni4B4C3", "space_group": "I4/mmm", "share_of_atoms": 0.544, "formation_energy_eV_per_atom": -0.506, "structure_is_by_analogy": true}, {"formula": "CeNi12B6", "space_group": "Cmc2_1", "share_of_atoms": 0.264, "formation_energy_eV_per_atom": -0.399, "structure_is_from": "the Materials Project"}, {"formula": "CeB2C2", "space_group": "P4/mbm", "share_of_atoms": 0.125, "formation_energy_eV_per_atom": -0.517, "structure_is_from": "the Materials Project"}, {"formula": "CeNiB4", "space_group": "I4/mmm", "share_of_atoms": 0.067, "formation_energy_eV_per_atom": -0.613, "structure_is_from": "the Materials Project"}], "energy_above_that_mixture_meV_per_atom": -25}, "measured": ["Measurements find no magnetic order, by magnetic susceptibility (Carter et al., Physical Review B, 1995).", "The measured superconducting critical temperature is about 0.1 K (quoted by Ali, thesis, 2011).", "Measured: Sommerfeld coefficient 4.67 mJ/(K²·mol of atoms) (fit from 0.2 to 1 K).", "Measured: band gap 0 eV (LuNi2B2C type, a metal, no gap)."], "structure": {"cell": {"a": 3.633, "c": 10.104}, "sites": [["Ce", "2a", 0, 0, 0], ["Ni", "4d", 0, 0.5, 0.25], ["B", "4e", 0, 0, 0.3518], ["C", "2b", 0, 0, 0.5]], "relaxed_in": "r²SCAN", "before_relaxation": {"source": "a calculated one from the Materials Project", "space_group": "I4/mmm", "cell": {"a": 3.631, "c": 10.186}, "sites": [["Ce", "2a", 0, 0, 0], ["Ni", "4d", 0, 0.5, 0.25], ["B", "4e", 0, 0, 0.353], ["C", "2b", 0, 0, 0.5]]}}, "notes_on_the_results": {"notes": ["The formation energy is relative to fcc Ce, ferromagnetic fcc Ni, α-rhombohedral B and graphite.", "The relaxed crystal is itself among the listed phases, one from the Materials Project, and the Materials Project or the COD lists a sample in its space group."]}, "run_times": {"relaxation_and_ground_state": ["r²SCAN single point, 7 runs: from 10 s (6 atoms, 800 k-points, light settings) to 3.1 min (12 atoms, 392 k-points, spin-polarised, light settings) on 4 vCPUs (AMD EPYC), summing to 6.6 min.", "r²SCAN single point, 4 runs (spin-polarised): from 30 s (12 atoms, 400 k-points, light settings) to 5.5 min (24 atoms, 256 k-points, light settings) on 16 vCPUs (AMD EPYC), summing to 7.8 min.", "r²SCAN relaxation, 3 runs (spin-polarised, 7 steps): from 52 s (6 atoms, 576 k-points) to 3.1 min (12 atoms, 800 k-points) on 16 vCPUs (AMD EPYC), summing to 5.5 min.", "r²SCAN single point with band energies (6 atoms, 1,600 k-points, bands at 284 k-points, spin-polarised): 38 s on 16 vCPUs (AMD EPYC).", "Together these used 4.1 vCPU-hours."]}}